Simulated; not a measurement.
{"formula": "KTaO3", "space_group": "Pm-3m", "property": "relaxed structure and ground state", "method": {"name": "AM05", "program": "VASP 6.6.1", "in_general": "The crystal is relaxed with density functional theory in VASP, a plane-wave PAW code, using AM05, a GGA functional, with spin. DFT starts from a learned potential's guess (PET-MAD or PET-OMat) where that lies near the starting structure, and from the starting structure too where the guess goes far. A few collinear magnetic orders are tried wherever a moment survives, and the relaxation keeps the starting symmetry unless such an order lowers it. All this is at 0 K, for perfectly ordered crystals, without zero-point energy, spin–orbit coupling, a Hubbard U or long-range dispersion forces. VASP gives the energies, forces and stresses, and our own optimiser moves the atoms and the cell, with the stress corrected for the finite cutoff."}, "structure": {"cell": {"a": 3.99}, "sites": [["K", "1a", 0, 0, 0], ["Ta", "1b", 0.5, 0.5, 0.5], ["O", "3c", 0, 0.5, 0.5]], "relaxed_in": "AM05", "starting_structure": "a measured one from the Crystallography Open Database", "before_relaxation": {"space_group": "Pm-3m", "cell": {"a": 3.988}, "sites": [["K", "1a", 0, 0, 0], ["Ta", "1b", 0.5, 0.5, 0.5], ["O", "3c", 0, 0.5, 0.5]]}}, "values": {"volume_Å3_per_atom": 12.71, "density_g_per_cm3": 7.01, "band_gap_eV": 2.12, "least_direct_gap_eV": 2.74, "magnetic_order": "none"}, "measured": ["Measured at 298 K: a = 3.988 Å (Zhurova et al., Acta Crystallographica B, 2000; COD 2102087). The relaxed volume is 0.1% larger."], "notes_on_the_results": {"notes": ["Relaxed KTaO₃: space group Pm-3m, 5 atoms in the primitive cell, 12.71 Å³ per atom, 7.01 g/cm³", "Neighbours: K has 12 O at 2.82 Å [KO₁₂ cuboctahedron]. Ta has 6 O at 2.00 Å [TaO₆ octahedron]. O has 2 Ta at 2.00 Å (180° apart) and 4 K at 2.82 Å. The shortest K–Ta distance is 3.46 Å, K–K 3.99 Å and Ta–Ta 3.99 Å.", "Elemental O couldn't be calculated in AM05, so there is no formation energy.", "Magnetism: no moments survive from a start with parallel spins.", "Band gap (AM05): 2.12 eV, indirect, from R to Γ. The least direct gap is 2.74 eV, at Γ."]}, "run_times": {"this_calculation": ["VASP, AM05 single point, 2 runs (5 atoms): 11 s (500 k-points) and 14 s (5×5×5 k-mesh, spin-polarised, light settings) on 16 vCPUs (AMD EPYC).", "The learned potential PET-OMat, finite-difference Hessian to precondition DFT's relaxation (5 atoms): 10 s on 4 vCPUs (AMD EPYC).", "VASP, AM05 relaxation (5 atoms, 5×5×5 k-mesh, 3 steps): 26 s on 16 vCPUs (AMD EPYC).", "VASP, AM05 single point with band energies (5 atoms, 128 k-points, bands at 49 k-points): 16 s on 16 vCPUs (Intel Xeon).", "Together these used 19 vCPU-minutes."]}}